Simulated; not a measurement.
{"formula": "AuSb2O6", "space_group": "P2_1/c", "property": "electric field gradients and quadrupole couplings", "method": {"name": "r²SCAN", "program": "dft", "known_error": "These runs use the DFT code's usual PAW data, as the ground state did."}, "notes": ["The gradients are for atoms at rest. Vzz is the tensor's principal value of largest size. A coupling is the size of eQVzz/h, for the isotope's tabulated quadrupole moment Q (Stone, IAEA, INDC(NDS)-0833, 2021). A site's number counts its element's sites in the structure's order.", "Spin–orbit coupling is left out, which can move the gradients at and beside Au and Sb. In our tests it moved some heavy elements' by next to nothing, and Bi's in Bi₂Se₃ by over half.", "The gradients are those of the magnetic state, whose order, uneven filling of the orbitals or slight distortion can give a site a gradient or an asymmetry that the structure's symmetry forbids. Where it makes a site's atoms differ, the largest is given. An NQR line leaves out the hyperfine field of that order, which would split it.", "The remaining notes are on the crystal's structure and ground state.", "Without a U, r²SCAN can turn an insulating oxide or halide with moments into a metal.", "r²SCAN can give a metal moments that are too large, or that the real one lacks, and can choose the wrong order."], "caution": "Some of these results are doubtful; see the notes after them.", "values": {"sites": {"Au": {"Vzz_1e21_V_per_m2": -16.2, "asymmetry": 0.24, "Vzz_axis": "at 83° to its shortest bond (to O)", "isotope": "197Au", "quadrupole_coupling_size_MHz": 214, "highest_NQR_line_MHz": 108}, "Sb": {"Vzz_1e21_V_per_m2": 6.43, "asymmetry": 0.45, "isotope": "121Sb", "quadrupole_coupling_size_MHz": 84.5, "highest_NQR_line_MHz": 24.4}, "O1": {"Vzz_1e21_V_per_m2": -14.8, "asymmetry": 0.43, "isotope": "17O", "quadrupole_coupling_size_MHz": 9.14, "highest_NQR_line_MHz": 2.65}, "O2": {"Vzz_1e21_V_per_m2": -13.4, "asymmetry": 0.22, "isotope": "17O", "quadrupole_coupling_size_MHz": 8.31, "highest_NQR_line_MHz": 2.47}, "O3": {"Vzz_1e21_V_per_m2": 13.7, "asymmetry": 0.58, "isotope": "17O", "quadrupole_coupling_size_MHz": 8.51, "highest_NQR_line_MHz": 2.41}}}, "structure": {"cell": {"a": 4.805, "b": 4.778, "c": 10.656, "beta": 114.89}, "sites": [["Au", "2a", 0, 0, 0], ["Sb", "4e", 0.3335, 0.0296, 0.3315], ["O", "4e", 0.0046, 0.1905, 0.8212], ["O", "4e", 0.3256, 0.6914, 0.9934], ["O", "4e", 0.3747, 0.2147, 0.6973]], "relaxed_in": "r²SCAN", "starting_structure": "a guess, made by putting other elements into another crystal's structure, and relaxing or resizing it with learned potentials"}, "ground_state": {"method": "r²SCAN", "program": "dft", "energy_above_hull_meV_per_atom": 95, "magnetic_order": "antiferromagnetic"}, "notes_on_the_results": {"notes": ["By Löwdin's projections in the DFT code, Au's d orbitals hold 9.29 electrons, and dxy + dx²−y² − (dxz + dyz)/2 − dz² is −0.51, with z along the axis of Vzz. These counts move charge from anions to cations, so they compare only between sites with like neighbours, and to about 0.03 electron. A positive imbalance makes Vzz more positive, but uneven p orbitals, which aren't counted, often outweigh it.", "The gradient at Au is less sure than the known error says. Those of linear gold(I) were 11 to 38% too small, and those of square-planar gold(III) up to 1.9 mm/s off, most of all where the measured one is near zero.", "At Sb, O1, O2 and O3, a coarser mesh of k-points may change the gradient by up to a quarter, or by 0.04 × 10²¹ V/m² where it is small.", "The remaining notes are on the crystal's structure and ground state.", "Learned potentials relaxed some other structures of this formula and put them higher, and DFT didn't calculate them, so one may still be lower."]}, "run_times": {"this_property": ["r²SCAN single point with electric field gradients (36 atoms, 240 k-points, spin-polarised): 2.2 min on 16 vCPUs (Intel Xeon).", "r²SCAN single point with electric field gradients on a coarser k-mesh as a check (36 atoms, 120 k-points, spin-polarised): 1.7 min on 16 vCPUs (Intel Xeon).", "r²SCAN single point (36 atoms, 224 k-points, spin-polarised): 85 s on 16 vCPUs (AMD EPYC).", "Together these used 85 vCPU-minutes."]}}